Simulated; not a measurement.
{"material": "amorphous Al₀.₆La₀.₄O₁.₅ on monolayer MoS₂", "family": "amorphous insulators on monolayer channels", "design": {"channel": "MoS2", "host": "Al", "guest": "La", "share": 0.4, "nitrogen": 0}, "what": "one periodic stack of amorphous Al₀.₆La₀.₄O₁.₅ and monolayer MoS₂, with two interfaces", "formula": "Al29La19Mo12H8O76S24", "method": "A stack is periodic, with one perfect trigonal prismatic sheet of 12 formula units between the two faces of a film of the insulator. The film was melted and quenched alone by the learned potential PET-MAD, with every mass set to 25 u, and four hydrogens on each face, which extra anions balance (two H₂O in an oxide). Restraints kept it within 21 Å, the anions apart, and each hydrogen on an anion near its face. That potential, with D3's dispersion, laid the sheet on the film and set the stack's height. Then r²SCAN+rVV10 relaxed its atoms for up to about eight steps at Γ, and r²SCAN at one other k-point lined up the sheet and the film's middle by the potentials at their atoms. The insulator's edges are medians over 6 cells of the glass alone, which PET-MAD quenched and r²SCAN relaxed. They are from PBE0 with 1/ε∞ of exact exchange, in one snapshot of PET-MAD's zero-point and 300 K vibrations. The sheet is cut from the 2H crystal, as r²SCAN+rVV10 relaxes that. Its edges are the free sheet's in HSE06, each moved as spin–orbit coupling moves r²SCAN's. The code is our DFT code, but for the crystal, the spin–orbit shifts and the glass's ε∞, which are VASP's.", "check_against_measurements": {"summary": "This method failed its check, against 20 barriers for holes by photoemission on MoS₂ and WS₂ of one or more layers. A change of insulator was 1.31 eV off (root mean square), where 0.5 was allowed and predicting no change gives 1.28. The values were 1.0 eV off, and the worst, one each of TiO₂ and ZnO, 2.5 eV. Three changes of channel on silica were 0.95 eV off, against 0.57. Six conduction edges by internal photoemission were from 0.4 eV too low to 1.4 eV too high. These figures are from before hydrogen was tethered to the anions in the melt. The channel's gap, which the barrier for electrons subtracts, is unchecked, as are the density, the permittivity and the bonds.", "properties": {}}, "caveats": ["The barriers rest on the dipoles of the film's faces, which the potential and the assumed amount of hydrogen set, and the standard errors leave that out. The potential feels no long-range field, and nothing keeps a film unpolarised. So a stack's barriers are for the film's middle, between faces whose own can differ by 2 eV. An insulator that is grown on a sheet may meet it quite differently, and its screening of the sheet's gap isn't included.", "A stack has a gap if r²SCAN gives it over 0.3 eV at its one k-point. The others are averaged in, and the mean is unsound if they are the majority.", "By our own rule, a cell is partly crystallised if its cations' strongest Bragg peak is over half a perfect crystal's. Glassy ones have 0.15 to 0.4 of it, and some lie between.", "The hybrid's gaps of these glasses can miss those of real films by about 2 eV either way. Silica's is 9.9 eV against a measured 8.9 (Afanas'ev and Stesmans, 2000).", "The quick quench leaves defects in some films, such as molecules of water, or silicon with under four anions."], "against_photoemission": "This very pair wasn't compared. In the check's Al₂O₃ on monolayer MoS₂, the insulator's conduction edge over the channel's valence edge is 0.31 eV above one group's measured value, and the barrier for holes is 0.61 eV below one group's measured value. In the check's Al₂O₃ on multilayer MoS₂, the barrier for holes is within 0.1 eV of the median of 2 series of measurements (whose values span 0.0 eV). In the check's Al₀.₇₁Hf₀.₂₉O₁.₆₅ on multilayer MoS₂, the barrier for holes is 0.25 eV below one group's measured value. This design may miss by another amount.", "this_stack": {"electron_barrier_ev": 3.093, "hole_barrier_ev": 1.142, "r2scan_gap_at_one_k_point_ev": 1.592}, "mean_of_all_stacks": {"electron_barrier_ev": 3.231, "hole_barrier_ev": 1.006, "percent_with_a_gap": 100.0}, "partly_crystallised": false, "strongest_bragg_peak_of_the_cations": 0.162, "closest_pair_across_without_hydrogen": {"atoms": "S–O", "angstrom": 2.82}, "hydrogens_on_no_anion": 0, "oxygens_with_two_or_more_hydrogens": 1, "quench_ps": 15.0, "structure_from_learned_potential": {"lattice_angstrom": [[11.0, 0.0, 0.0], [-5.5, 9.526, 0.0], [0.0, 0.0, 24.773]], "sites_fractional": [["Mo", 0.1793, 0.6575, 0.0595], ["S", 0.8464, 0.3246, 0.9953], ["S", 0.8456, 0.3236, 0.1213], ["Mo", 0.3485, 0.9913, 0.0586], ["S", 0.0113, 0.6564, 0.9967], ["S", 0.0115, 0.6572, 0.1219], ["Mo", 0.178, 0.1578, 0.0588], ["S", 0.8446, 0.823, 0.996], ["S", 0.8451, 0.8242, 0.1219], ["Mo", 0.346, 0.491, 0.0591], ["S", 0.0123, 0.1574, 0.9957], ["S", 0.0115, 0.1577, 0.1213], ["Mo", 0.5149, 0.8251, 0.0591], ["S", 0.1788, 0.4908, 0.9967], ["S", 0.1782, 0.4899, 0.1221], ["Mo", 0.514, 0.3255, 0.0585], ["S", 0.1777, 0.9896, 0.9976], ["S", 0.1801, 0.9904, 0.1207], ["Mo", 0.6789, 0.6574, 0.0589], ["S", 0.3458, 0.3243, 0.996], ["S", 0.3459, 0.3227, 0.1214], ["Mo", 0.8455, 0.9904, 0.0585], ["S", 0.5126, 0.6579, 0.9959], ["S", 0.5128, 0.6582, 0.1218], ["Mo", 0.6805, 0.158, 0.058], ["S", 0.3496, 0.8238, 0.9969], ["S", 0.3476, 0.8253, 0.1216], ["Mo", 0.8447, 0.4898, 0.0589], ["S", 0.5125, 0.1592, 0.996], ["S", 0.5154, 0.1598, 0.1204], ["Mo", 0.0095, 0.8219, 0.0591], ["S", 0.6793, 0.4917, 0.996], ["S", 0.6786, 0.491, 0.1218], ["Mo", 0.0113, 0.3234, 0.0586], ["S", 0.6797, 0.9904, 0.9956], ["S", 0.6801, 0.9925, 0.1213], ["Al", 0.6195, 0.2078, 0.6907], ["O", 0.6436, 0.1408, 0.5579], ["O", 0.9688, 0.5842, 0.7403], ["La", 0.8199, 0.6195, 0.6909], ["La", 0.2766, 0.079, 0.8801], ["O", 0.3729, 0.8802, 0.3889], ["Al", 0.0344, 0.0669, 0.8087], ["Al", 0.99, 0.0798, 0.5201], ["O", 0.8852, 0.6269, 0.452], ["O", 0.6519, 0.6437, 0.3043], ["La", 0.3506, 0.0063, 0.594], ["O", 0.228, 0.5446, 0.5775], ["Al", 0.2088, 0.6382, 0.6333], ["O", 0.8232, 0.8338, 0.4021], ["O", 0.1651, 0.1634, 0.6799], ["O", 0.0077, 0.9433, 0.7568], ["Al", 0.3238, 0.2786, 0.5121], ["O", 0.3468, 0.4743, 0.7574], ["O", 0.043, 0.9728, 0.8645], ["O", 0.9485, 0.756, 0.2779], ["O", 0.8319, 0.0451, 0.3345], ["O", 0.752, 0.2524, 0.3023], ["O", 0.8978, 0.101, 0.7907], ["O", 0.1617, 0.1811, 0.5446], ["La", 0.0137, 0.7936, 0.3778], ["O", 0.2607, 0.4918, 0.8626], ["O", 0.5792, 0.5566, 0.715], ["O", 0.5461, 0.7695, 0.6852], ["O", 0.9597, 0.8568, 0.6535], ["O", 0.5286, 0.7334, 0.5566], ["O", 0.0179, 0.5786, 0.3184], ["La", 0.7128, 0.9997, 0.6032], ["O", 0.071, 0.0061, 0.2304], ["O", 0.4885, 0.2302, 0.6449], ["La", 0.3918, 0.2986, 0.7187], ["Al", 0.4158, 0.7483, 0.3875], ["La", 0.0403, 0.6185, 0.5222], ["O", 0.5246, 0.0937, 0.8696], ["O", 0.8702, 0.5099, 0.8647], ["La", 0.3811, 0.7648, 0.8405], ["O", 0.3863, 0.6766, 0.4544], ["O", 0.245, 0.5957, 0.6974], ["La", 0.8135, 0.2358, 0.4862], ["O", 0.3794, 0.4791, 0.641], ["La", 0.1187, 0.2886, 0.6212], ["O", 0.5663, 0.0374, 0.6639], ["O", 0.976, 0.101, 0.4497], ["La", 0.6865, 0.3065, 0.8199], ["Al", 0.9984, 0.1912, 0.3215], ["O", 0.3453, 0.8087, 0.6304], ["La", 0.2068, 0.514, 0.2654], ["La", 0.7496, 0.8826, 0.7511], ["O", 0.8966, 0.9087, 0.5444], ["O", 0.0364, 0.6031, 0.6281], ["O", 0.1997, 0.2227, 0.8114], ["O", 0.1174, 0.8464, 0.5609], ["O", 0.1282, 0.1608, 0.3506], ["Al", 0.4573, 0.8628, 0.6865], ["Al", 0.4, 0.5615, 0.577], ["O", 0.6909, 0.0904, 0.4029], ["Al", 0.1354, 0.1206, 0.418], ["O", 0.6229, 0.563, 0.4173], ["La", 0.2018, 0.4448, 0.4218], ["Al", 0.7546, 0.9598, 0.4083], ["Al", 0.5973, 0.579, 0.7891], ["O", 0.594, 0.8102, 0.3765], ["O", 0.3777, 0.4513, 0.2469], ["La", 0.434, 0.0768, 0.4469], ["Al", 0.9076, 0.4235, 0.6301], ["O", 0.5519, 0.4085, 0.8097], ["O", 0.0852, 0.2649, 0.2609], ["Al", 0.0945, 0.984, 0.6949], ["O", 0.3096, 0.5967, 0.35], ["O", 0.3857, 0.047, 0.2289], ["O", 0.4978, 0.1706, 0.7487], ["O", 0.2077, 0.8788, 0.3095], ["Al", 0.6904, 0.0782, 0.3291], ["O", 0.276, 0.2766, 0.4448], ["Al", 0.7261, 0.4818, 0.4272], ["Al", 0.9576, 0.8179, 0.585], ["O", 0.5511, 0.3524, 0.2716], ["Al", 0.5432, 0.5032, 0.2683], ["Al", 0.426, 0.5865, 0.7002], ["O", 0.2565, 0.9604, 0.8074], ["O", 0.7529, 0.2333, 0.7427], ["O", 0.0583, 0.3704, 0.7684], ["O", 0.4271, 0.8831, 0.7538], ["O", 0.9159, 0.1628, 0.557], ["O", 0.2093, 0.8261, 0.8941], ["O", 0.8719, 0.4062, 0.5604], ["O", 0.0268, 0.4446, 0.4655], ["Al", 0.1052, 0.545, 0.7468], ["Al", 0.9047, 0.2184, 0.7318], ["O", 0.9727, 0.3387, 0.6691], ["Al", 0.0906, 0.7247, 0.2718], ["O", 0.4592, 0.1481, 0.3488], ["O", 0.4059, 0.9096, 0.5112], ["La", 0.7092, 0.708, 0.4989], ["Al", 0.3558, 0.9943, 0.7506], ["Al", 0.8949, 0.407, 0.3362], ["O", 0.4068, 0.1834, 0.5256], ["O", 0.1821, 0.6531, 0.8031], ["O", 0.4337, 0.4519, 0.5348], ["Al", 0.4893, 0.8136, 0.5003], ["O", 0.7457, 0.3836, 0.659], ["O", 0.1717, 0.9853, 0.4264], ["La", 0.2604, 0.1923, 0.2654], ["O", 0.1768, 0.6808, 0.2255], ["O", 0.7495, 0.4202, 0.3649], ["O", 0.845, 0.067, 0.6839], ["O", 0.0051, 0.3397, 0.3545], ["O", 0.6606, 0.3372, 0.4701], ["Al", 0.386, 0.9662, 0.3267], ["La", 0.6264, 0.3545, 0.5683], ["O", 0.5621, 0.7158, 0.8087], ["O", 0.7864, 0.6848, 0.7815], ["O", 0.2495, 0.9733, 0.6943], ["Al", 0.6654, 0.699, 0.3689], ["La", 0.0174, 0.7455, 0.821], ["O", 0.5333, 0.9784, 0.2948], ["Al", 0.614, 0.2886, 0.3207], ["Al", 0.2088, 0.3863, 0.803], ["O", 0.6743, 0.9076, 0.4786], ["O", 0.811, 0.6434, 0.5743], ["H", 0.4707, 0.0429, 0.2388], ["H", 0.3217, 0.953, 0.2157], ["H", 0.0042, 0.0285, 0.215], ["H", 0.9724, 0.8451, 0.2597], ["H", 0.1769, 0.781, 0.9285], ["H", 0.9105, 0.5002, 0.8978], ["H", 0.2898, 0.4579, 0.8928], ["H", 0.5571, 0.093, 0.9058]]}, "structure_after_r2scan": {"lattice_angstrom": [[11.0, 0.0, 0.0], [-5.5, 9.526, 0.0], [0.0, 0.0, 24.773]], "sites_fractional": [["Mo", 0.211, 0.6447, 0.0627], ["S", 0.8783, 0.3105, 0.9984], ["S", 0.8779, 0.3106, 0.1251], ["Mo", 0.3788, 0.9768, 0.0622], ["S", 0.0434, 0.642, 0.9992], ["S", 0.0421, 0.6429, 0.1248], ["Mo", 0.2103, 0.1441, 0.0627], ["S", 0.8767, 0.8092, 0.9983], ["S", 0.8778, 0.8105, 0.1252], ["Mo", 0.3777, 0.477, 0.0631], ["S", 0.0451, 0.1446, 0.9986], ["S", 0.0432, 0.1446, 0.1245], ["Mo", 0.5448, 0.8103, 0.0625], ["S", 0.2124, 0.4785, 0.9998], ["S", 0.2102, 0.4777, 0.1258], ["Mo", 0.5446, 0.3104, 0.0625], ["S", 0.2113, 0.9785, 0.0003], ["S", 0.2098, 0.9749, 0.1245], ["Mo", 0.7112, 0.6436, 0.0621], ["S", 0.3776, 0.3108, 0.9995], ["S", 0.3773, 0.3091, 0.1261], ["Mo", 0.8782, 0.9766, 0.0615], ["S", 0.5434, 0.6429, 0.9996], ["S", 0.5454, 0.6439, 0.1259], ["Mo", 0.7128, 0.1436, 0.0617], ["S", 0.3791, 0.8101, 0.9993], ["S", 0.3781, 0.8107, 0.1258], ["Mo", 0.8765, 0.4762, 0.0616], ["S", 0.5454, 0.1441, 0.9998], ["S", 0.5476, 0.1441, 0.1246], ["Mo", 0.0425, 0.8091, 0.0617], ["S", 0.7096, 0.4763, 0.9989], ["S", 0.7114, 0.4772, 0.1255], ["Mo", 0.0444, 0.3111, 0.0618], ["S", 0.7109, 0.9758, 0.9987], ["S", 0.7126, 0.9775, 0.1252], ["Al", 0.6055, 0.2106, 0.69], ["O", 0.6301, 0.1461, 0.5547], ["O", 0.9478, 0.5769, 0.7416], ["La", 0.8081, 0.6213, 0.6907], ["La", 0.2658, 0.0841, 0.8786], ["O", 0.368, 0.8845, 0.3887], ["Al", 0.0198, 0.0661, 0.8089], ["Al", 0.9754, 0.0807, 0.5195], ["O", 0.8784, 0.6326, 0.45], ["O", 0.6527, 0.6544, 0.302], ["La", 0.3357, 0.0095, 0.5936], ["O", 0.215, 0.5509, 0.5772], ["Al", 0.1941, 0.6421, 0.6337], ["O", 0.8175, 0.8389, 0.4011], ["O", 0.1479, 0.1662, 0.6799], ["O", 0.9948, 0.9428, 0.757], ["Al", 0.3096, 0.2807, 0.5116], ["O", 0.332, 0.4775, 0.7572], ["O", 0.0295, 0.9731, 0.8653], ["O", 0.9499, 0.7599, 0.2701], ["O", 0.8281, 0.0492, 0.3331], ["O", 0.7505, 0.2575, 0.3015], ["O", 0.8834, 0.099, 0.7898], ["O", 0.1473, 0.1812, 0.5438], ["La", 0.0053, 0.797, 0.3756], ["O", 0.2442, 0.4902, 0.8625], ["O", 0.5668, 0.5611, 0.7151], ["O", 0.5316, 0.7723, 0.6848], ["O", 0.9435, 0.8587, 0.6534], ["O", 0.5178, 0.7377, 0.5561], ["O", 0.016, 0.5845, 0.3169], ["La", 0.699, 0.0028, 0.6013], ["O", 0.0859, 0.0165, 0.2222], ["O", 0.4752, 0.2339, 0.6438], ["La", 0.3772, 0.3011, 0.717], ["Al", 0.4126, 0.7538, 0.3865], ["La", 0.0292, 0.6234, 0.5221], ["O", 0.5153, 0.122, 0.8703], ["O", 0.8692, 0.5134, 0.868], ["La", 0.3671, 0.7627, 0.8372], ["O", 0.3828, 0.6813, 0.4532], ["O", 0.2293, 0.597, 0.6973], ["La", 0.8056, 0.2429, 0.4851], ["O", 0.3663, 0.4837, 0.6403], ["La", 0.1066, 0.2939, 0.6198], ["O", 0.5526, 0.0414, 0.6622], ["O", 0.9615, 0.0994, 0.4485], ["La", 0.6808, 0.3227, 0.8174], ["Al", 0.9946, 0.1927, 0.3198], ["O", 0.3309, 0.812, 0.6301], ["La", 0.2005, 0.5106, 0.2661], ["La", 0.7378, 0.8821, 0.7487], ["O", 0.8806, 0.9107, 0.5446], ["O", 0.0212, 0.6065, 0.6292], ["O", 0.1853, 0.2224, 0.8114], ["O", 0.1021, 0.849, 0.5609], ["O", 0.1199, 0.157, 0.3495], ["Al", 0.445, 0.8675, 0.6854], ["Al", 0.3866, 0.5663, 0.5764], ["O", 0.6877, 0.0975, 0.4016], ["Al", 0.1227, 0.1193, 0.4175], ["O", 0.616, 0.5676, 0.414], ["La", 0.1985, 0.4516, 0.4221], ["Al", 0.7525, 0.9677, 0.4087], ["Al", 0.5846, 0.5809, 0.7891], ["O", 0.5907, 0.8189, 0.3749], ["O", 0.3748, 0.4514, 0.2483], ["La", 0.429, 0.0826, 0.4481], ["Al", 0.8949, 0.4262, 0.6301], ["O", 0.5346, 0.4109, 0.8107], ["O", 0.0814, 0.2598, 0.2587], ["Al", 0.0793, 0.987, 0.6945], ["O", 0.3083, 0.6021, 0.3491], ["O", 0.3901, 0.0592, 0.226], ["O", 0.4844, 0.175, 0.7477], ["O", 0.2079, 0.8872, 0.3066], ["Al", 0.6872, 0.0822, 0.3282], ["O", 0.2621, 0.2758, 0.444], ["Al", 0.72, 0.4877, 0.4252], ["Al", 0.9415, 0.8193, 0.5846], ["O", 0.5525, 0.3599, 0.2708], ["Al", 0.5424, 0.5094, 0.2687], ["Al", 0.4117, 0.5896, 0.7001], ["O", 0.2427, 0.963, 0.8069], ["O", 0.7382, 0.2343, 0.7416], ["O", 0.0424, 0.3689, 0.7684], ["O", 0.4122, 0.887, 0.7524], ["O", 0.9034, 0.1664, 0.5557], ["O", 0.2113, 0.8323, 0.8953], ["O", 0.8628, 0.4103, 0.5602], ["O", 0.0208, 0.451, 0.4634], ["Al", 0.0875, 0.5422, 0.7461], ["Al", 0.8889, 0.2171, 0.731], ["O", 0.959, 0.3402, 0.6688], ["Al", 0.0928, 0.73, 0.2702], ["O", 0.4538, 0.1551, 0.3472], ["O", 0.3925, 0.9101, 0.5106], ["La", 0.6967, 0.711, 0.4973], ["Al", 0.3424, 0.9994, 0.75], ["Al", 0.8937, 0.4126, 0.3352], ["O", 0.3945, 0.1874, 0.5246], ["O", 0.1633, 0.6503, 0.8026], ["O", 0.4155, 0.4549, 0.5333], ["Al", 0.4799, 0.8182, 0.4997], ["O", 0.7322, 0.3854, 0.6583], ["O", 0.1599, 0.9843, 0.4252], ["La", 0.2656, 0.195, 0.2685], ["O", 0.18, 0.6838, 0.2246], ["O", 0.7485, 0.4265, 0.3637], ["O", 0.8286, 0.067, 0.683], ["O", 0.0076, 0.3468, 0.3505], ["O", 0.6515, 0.3438, 0.4684], ["Al", 0.383, 0.972, 0.3274], ["La", 0.6162, 0.3583, 0.5673], ["O", 0.5504, 0.7181, 0.8083], ["O", 0.7735, 0.6816, 0.7828], ["O", 0.2354, 0.9784, 0.6939], ["Al", 0.6606, 0.7071, 0.3669], ["La", 0.0041, 0.7469, 0.8215], ["O", 0.5291, 0.9868, 0.2937], ["Al", 0.6128, 0.2936, 0.3201], ["Al", 0.1938, 0.3858, 0.8022], ["O", 0.6648, 0.9127, 0.478], ["O", 0.7968, 0.6452, 0.5723], ["H", 0.4692, 0.0492, 0.2403], ["H", 0.3189, 0.9632, 0.2181], ["H", 0.0199, 0.0498, 0.2189], ["H", 0.9772, 0.8491, 0.2518], ["H", 0.1749, 0.7819, 0.9287], ["H", 0.9391, 0.4966, 0.8843], ["H", 0.2919, 0.4631, 0.8882], ["H", 0.5483, 0.1145, 0.9056]]}, "definitions": "The barrier for holes is the channel's valence edge less the insulator's, and that for electrons is the insulator's conduction edge less the channel's. By our own rule, the glass's valence edge passes over one filled level for every 20 anions, which in oxides usually puts it 0.2 to 0.7 eV under the highest, and with nitrogen can put it further. Its conduction edge passes over up to as many empty levels that are spread over fewer than ten atoms.", "run_times": ["r²SCAN and HSE06 on the channel in our DFT code, 2 runs (3 to 12 atoms): 8 to 30 s each on 16 vCPUs (AMD EPYC, Intel Xeon).", "melt, quench and vibrations of the glass with PET-MAD, 6 runs (105 atoms): 1,071 to 1,302 s each on 4 vCPUs (Intel Xeon).", "r²SCAN relaxation of the glass in our DFT code, 6 runs (105 atoms): 210 to 512 s each on 16 vCPUs (AMD EPYC, Intel Xeon).", "levels of the glass in our DFT code, once with HSE06 and twice with dielectric-dependent PBE0, 6 runs (105 atoms): 208 to 375 s each on 16 vCPUs (AMD EPYC).", "melt and quench of the film with PET-MAD, 16 runs (132 atoms): 715 to 2,757 s each on 4 vCPUs (AMD EPYC, Intel Xeon).", "relaxation of the sheet on the film with PET-MAD and D3, 16 runs (168 atoms): 293 to 1,116 s each on 4 vCPUs (AMD EPYC, Intel Xeon).", "r²SCAN+rVV10 relaxation of the stack in our DFT code, 16 runs (168 atoms): 71 to 252 s each on 16 vCPUs (AMD EPYC, Intel Xeon)."]}